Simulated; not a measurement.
{"property": "migration barrier, by several methods", "host": "Cu2O", "host_structure": "cuprite", "defect": "interstitial Na", "charge": 1, "unpaired_electrons": 0, "definition": "The highest point of the lowest path that was found on which the guest can travel without end in at least one direction, counted from the defect's lowest form (a form is a relaxed local minimum), at a fixed charge and spin. As for diffusion in equilibrium, the path needn't pass through that form, though a guest that starts there has to get out of it first. The guest may take a host atom's site while that atom stays beside it (within 3.3 Å for the lowest form, unless the path has a lower one, and about 4.7 Å on the way, or 0.3 Å more in the larger cell). It leaves out the energy to form the defect, and any trapping at others. That path is r²SCAN's, for travel in all three dimensions. Only this charge was tried. It needn't be the stable one at a given Fermi level.", "in_every_method": "The structures are r²SCAN's, in fixed supercells on the host's r²SCAN lattice, and the other methods' values are at those. A method shares the doubts of those that it builds on. There is no zero-point, thermal or spin–orbit term, and the two functionals have no added dispersion term. The values are for supercells with no spin polarisation, and a state with opposite moments on two parts of the defect can be lower. A charged cell has a uniform background, and no correction, which would nearly cancel in a barrier.", "check_against_measurements": "The only measured barriers of interstitials in oxides were of H, Li and He in TiO₂, SnO₂ and In₂O₃. The methods agreed far better with each other than with those. The search can miss a lower form or path, which no later method would mend, and a measured barrier can include trapping or be along a harder direction.", "methods": [{"method": "r²SCAN", "program": "dft", "how": "Plane-wave PAW DFT, on the host's r²SCAN lattice, with the supercell fixed and all atoms free. Forms were relaxed from many starts and joined by climbing-image elastic bands, in r²SCAN at 420 eV, in 96 sites with one mean-value k-point. The search then went on from its low forms and hops in 192 sites with one mean-value k-point. In all it took 77 relaxations and 40 bands in r²SCAN. r²SCAN's barrier is from single points on the deciding structures, at 520 eV with 2×2×2 k-points. Those runs were made earlier, and aren't among the times below.", "known_error": "It missed 5 measured barriers in oxides by 0.42 eV on average (at worst 1.16 too low).", "barrier_eV": 0.13}, {"method": "HSE06", "program": "dft", "how": "r²SCAN's value, plus the change from r²SCAN to HSE06 in self-consistent single points, in 96 sites at 520 eV with one mean-value k-point.", "known_error": "It missed 5 measured barriers in oxides by 0.44 eV on average (at worst 1.17 too low).", "barrier_eV": 0.18}, {"method": "RPA+ on r²SCAN's orbitals", "program": "dft", "how": "r²SCAN's value, plus the change from r²SCAN to exact exchange with random-phase correlation and a local short-range correction, evaluated once on r²SCAN's orbitals. That is for the whole cell of 96 sites at 500 eV, without the cores' correlation, at the one k-point (½, ½, 0).", "known_error": "It missed 5 measured barriers in oxides by 0.47 eV on average (at worst 1.16 too low). Another k-point moved its change by up to 0.24 eV in a test with a small gap, and by 0.03 or less in four others.", "barrier_eV": 0.17, "each_run_with_its_scf": ["78.7 minutes on 60 vCPUs, with 42 GiB", "88.6 minutes on 60 vCPUs, with 42 GiB"]}, {"method": "RPA+ on HSE06's orbitals", "program": "dft", "how": "HSE06's value, plus the change from HSE06 to exact exchange with random-phase correlation and a local short-range correction, evaluated once on HSE06's orbitals. That is for the whole cell of 96 sites at 500 eV, without the cores' correlation, at the one k-point (½, ½, 0).", "known_error": "It missed 5 measured barriers in oxides by 0.47 eV on average (at worst 1.16 too low). Other k-points moved its change by up to 0.05 eV in five hops in Si and Ge.", "barrier_eV": 0.18, "each_run_with_its_scf": ["75.1 minutes on 60 vCPUs, with 60 GiB", "101.7 minutes on 60 vCPUs, with 60 GiB"]}, {"method": "CCSD(T) embedded in RPA+", "program": "dft", "how": "The value in RPA+ on HSE06's orbitals, plus the change when coupled cluster with singles, doubles and perturbative triples replaces it for a region around the defect, in the same cell and at the same k-point. It keeps about 8 to 11 virtual natural orbitals for each occupied one, with an MP2 correction for more. The rest of the crystal stays in RPA+.", "known_error": "It missed 5 measured barriers in oxides by 0.46 eV on average (at worst 1.13 too low). A larger region or more virtual orbitals moved it by up to 0.03 eV in five simple closed-shell hops.", "why_null": "It wasn't run, since a region of whole shells, with all the nearest neighbours of the atoms that change, would have over about 48 occupied orbitals, the limit that was set for these machines' memory.", "barrier_eV": null}], "structures": {"about": "r²SCAN's places in the smaller cell, in Å, of the atoms near the change, at the minimum and then at the saddle, where like atoms are paired by nearness. The saddle needn't lie beside the minimum, so the arrows needn't show a single hop, and an atom's periodic image may be nearer to the guest than the place that is shown.", "unit_cell_ang": [[4.246, 0.0, 0.0], [0.0, 4.246, 0.0], [0.0, 0.0, 4.246]], "supercell_ang": [[8.491, 0.0, 8.491], [0.0, 8.491, 8.491], [-8.491, 0.0, 8.491]], "atoms": ["Na 0.00 0.00 0.00 → -0.71 0.33 -0.05", "Cu 0.00 1.72 1.74 → 0.31 1.36 1.96", "Cu -2.28 1.08 -1.21 → -2.50 1.17 -1.68", "O -3.14 2.15 0.03 → -2.99 2.00 -0.01", "O -1.02 -0.04 -2.02 → -1.07 -0.03 -2.21", "O -1.02 0.04 2.02 → -1.09 -0.04 2.12", "O 1.02 2.02 0.05 → 0.89 1.95 0.10", "O 1.03 -2.01 -0.04 → 0.95 -1.93 0.00", "Cu 0.00 3.36 3.36 → 0.08 3.30 3.36", "Cu 2.09 1.11 3.22 → 2.25 1.14 3.36", "Cu -4.24 1.07 -3.16 → -4.32 1.11 -3.29", "Cu 0.00 -1.74 -1.73 → 0.13 -1.47 -1.67", "Cu -2.10 3.18 -3.14 → -2.12 3.19 -3.22", "Cu 2.13 3.11 1.03 → 2.03 3.08 1.02", "Cu -2.12 1.03 3.12 → -2.13 1.02 3.20", "Cu -2.08 3.22 1.11 → -2.04 3.15 1.08", "Cu -4.22 3.23 -1.00 → -4.13 3.16 -0.91", "Cu -2.28 -1.09 1.21 → -2.33 -1.27 1.40", "Cu -0.04 -1.02 3.17 → -0.03 -1.07 3.20", "O 1.06 2.18 4.33 → 1.17 2.22 4.43", "Cu -2.12 -1.03 -3.12 → -2.14 -1.09 -3.24", "Cu 2.28 1.21 -1.08 → 2.12 1.08 -0.99", "Cu 2.29 -1.21 1.09 → 2.09 -0.98 1.09", "Cu -4.23 -1.07 -1.06 → -4.23 -1.02 -1.10", "O -1.06 4.33 2.18 → -1.01 4.22 2.17", "O -3.19 2.15 -4.22 → -3.20 2.17 -4.32", "Cu -0.03 1.02 -3.17 → -0.01 1.03 -3.28", "Cu -4.23 1.07 1.06 → -4.16 1.02 1.04", "O -5.31 -0.01 -2.12 → -5.32 0.04 -2.15", "Cu 0.04 3.16 -1.01 → 0.02 3.17 -0.99", "O 3.15 0.03 2.15 → 3.18 0.06 2.18"]}, "run_times": ["r²SCAN single point, in the DFT code, 2 runs (97 atoms): 17 to 18 s each on 16 vCPUs (AMD EPYC).", "HSE06 single point, in the DFT code, 2 runs (97 atoms): 127 to 134 s each on 16 vCPUs (AMD EPYC).", "RPA+ single point on r²SCAN's orbitals, in the DFT code, 2 runs (97 atoms): 4,722 to 5,318 s each on 60 vCPUs (Intel Xeon).", "RPA+ single point on HSE06's orbitals, in the DFT code, 2 runs (97 atoms): 4,506 to 6,100 s each on 60 vCPUs (AMD EPYC, Intel Xeon)."]}